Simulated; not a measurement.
{"formula": "ZnAl2GeN4", "space_group": "I-42m", "property": "point defect", "of": {"defect": "Ge on Al's site"}, "method": {"name": "DD-RSH-CAM supercell at one k-point, with the atoms held where r²SCAN left them after a search in PBEsol, and corrected for its size", "program": "VASP 6.6.1, with our DFT code for the band gap and the permittivities, and pydefect 0.10.1 for the correction", "known_error": "This sort of defect wasn't checked systematically, but donors' levels deeper than 0.1 eV were 0.4 eV from measured ones on average, and anion vacancies' 0.2 eV."}, "notes": ["Charges from +1 to −1 were calculated, in a supercell of 80 atoms whose images lie 9.8 Å apart. There, at one mean-value k-point, away from Γ, VASP relaxed ten defect structures with PBEsol, and then, with r²SCAN, the best at each charge that the defect held. A relaxation stops, often at its first step in the second functional, once it is predicted to gain under 4 meV more in the first or 8 meV in the second, and that gain is counted. One that runs out of steps may have up to 50 meV left. The size correction (after Kumagai and Oba) uses a static permittivity of 8.8 to 9.0 by axis.", "Only the nearest neighbours are listed, so longer bonds may be left out.", "A shallow level's depth isn't the hybrid's own, since the model takes its mass and permittivity from the study in r²SCAN.", "The remaining notes are on the crystal's structure and ground state.", "The gap in r²SCAN is typically 20 to 30% too narrow, by our tests."], "values": {"host_band_gap_eV": 4.88, "stable_charges": [1, 0], "transition_levels": [{"charges": "+1/0", "above_valence_band_eV": 4.83, "below_conduction_band_eV": 0.05, "kind": "shallow donor"}]}, "structure": {"cell": {"a": 4.462, "c": 8.725}, "sites": [["Zn", "2a", 0, 0, 0], ["Al", "4d", 0, 0.5, 0.25], ["Ge", "2b", 0, 0, 0.5], ["N", "8i", 0.2334, 0.2334, 0.3693]], "relaxed_in": "r²SCAN", "starting_structure": "a calculated one from the Alexandria database"}, "ground_state": {"method": "r²SCAN", "program": "our DFT code", "energy_above_hull_meV_per_atom": 9, "magnetic_order": "none"}, "notes_on_the_results": {"notes": ["VASP then ran DD-RSH-CAM on three of the defect's structures and on the perfect cell, with the atoms held. Those are the states that were stable in r²SCAN or might become so, and the hybrid hasn't tested any other charge. The valence-band top is the perfect cell's highest level, moved by r²SCAN's step from its k-point to the true top, and the gap of 4.9 eV is DD-RSH-CAM's by our DFT code. DD-RSH-CAM's share of exact exchange falls from 100% at short range to 21% at long range, which is the inverse of the crystal's electronic permittivity, and is half way between at 0.3 Å.", "As the Fermi level rises through the gap, the defect's charge goes from +1 to 0. (+1/0) is shallow: no deeper state of its electron was found, and a hydrogen-like model with a calculated band mass of 0.28 free-electron masses binds it by roughly 0.049 eV. No negative state was found to be stable in the gap (though the crossing (+1/−1) lies only 0.25 eV inside the conduction band).", "Counting from the valence-band top, the study from r²SCAN's energies, in HSE06's gap of 4.2 eV, has (+1/0) shallow, about 0.049 eV from the conduction-band bottom by a hydrogen-like model.", "At a charge of +1, it has 4 N at 1.89 Å, where Al had 4 N at 1.89 Å.", "In DD-RSH-CAM some of the charge is in a band at a charge of 0, so that state is left out.", "These further numbers aren't settled. A state at a charge of 0 isn't counted, since some of the charge is in a band. If it is counted, then by DD-RSH-CAM's own states, at +1, 0 and −1, (+1/0) lies 0.06 eV inside the conduction band. The energy of so spread an electron depends on the cell. At its one k-point, the perfect crystal's lowest empty level lies 0.74 eV above the conduction-band bottom, and the electron gains up to 0.39 eV by exchange with itself."]}, "run_times": {"this_property": ["Our DFT code, r²SCAN DFPT permittivity and Born charges with their ground state (8 atoms, 5×5×5 k-mesh, further k-points of its own for the field's response): 11 s on 4 vCPUs (Intel Xeon Platinum 8375C).", "Our DFT code, RPA@r²SCAN dielectric matrix at one q-point with its ground state (8 atoms, 9 k-points, 779 empty bands, 150 eV screening cutoff): 17 s on 4 vCPUs (Intel Xeon).", "Our DFT code, DD-RSH-CAM single point (8 atoms, 75 k-points): 7 s on 16 vCPUs (AMD EPYC).", "Our DFT code, r²SCAN single point (8 atoms, 5×5×5 k-mesh): 6 s on 4 vCPUs (Intel Xeon Platinum 8259CL).", "Our DFT code, HSE06 single point (8 atoms, 75 k-points): 10 s on 16 vCPUs (AMD EPYC).", "Our DFT code, r²SCAN single point with band energies (8 atoms, 245 k-points, bands at 4 k-points): 5 s on 4 vCPUs (Intel Xeon 6975P-C).", "Our DFT code, r²SCAN DFPT Γ-point phonons, permittivity and Born charges with their ground state (8 atoms, 5×5×5 k-mesh, further k-points of its own for the field's response): 36 s on 4 vCPUs (Intel Xeon Platinum 8375C).", "pydefect, finite-size charge corrections, 14 runs: 1 to 3 s each on 4 vCPUs (AMD EPYC), summing to 29 s.", "Its runs, timed or not, include those on the perfect crystal, and the semilocal search for the defect's structures."]}}